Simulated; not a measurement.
{"formula": "Ba3V2O8", "space_group": "R-3m", "property": "the electronic and static permittivities, Born charges and optical vibrations at Γ", "method": {"name": "the dielectric response, starting from the crystal as relaxed in r²SCAN0", "program": "our DFT code", "run_in": "r²SCAN0", "as_run": ["Our DFT code calculated the response to a field and the vibrations at Γ by perturbation theory in r²SCAN0, for the relaxed crystal. The force constants come from a coarser k-mesh than usual, and are corrected by the change that r²SCAN shows between the two."], "by_quantity": ["birefringence: r²SCAN0, of the electrons alone, at long wavelengths; in size", "refractive index: r²SCAN0, of the electrons alone, at long wavelengths"], "in_general": "Perturbation theory gives the electronic permittivity and, except in most magnets, the Born charges. Where it can't take the ground state's functional, another stands in. Harmonic vibrations give the ions' part. Against measurements, r²SCAN's electronic permittivity was typically 5% off (HSE06's 2%), at worst 31% high or 66% low, and the top frequency 3%. Across 120 crystals, r²SCAN's static permittivity was typically 4% off below 20, and 21% above. Our DFT code gives the electrons' response and force constants. A repeat uses VASP. Our own scripts take slopes where runs give only forces or Berry phases, impose symmetry and sum rules, find the modes, and apply Gonze and Lee's formulas."}, "notes": ["Our DFT code calculated the response to a field and the vibrations at Γ by perturbation theory in r²SCAN0, for the relaxed crystal. The force constants come from a coarser k-mesh than usual, and are corrected by the change that r²SCAN shows between the two."], "structure": {"cell": {"a": 5.767, "c": 21.227}, "sites": [["Ba", "3a", 0, 0, 0], ["Ba", "6c", 0, 0, 0.205], ["V", "6c", 0, 0, 0.4071], ["O", "6c", 0, 0, 0.3281], ["O", "18h", 0.16, 0.84, 0.5659]], "relaxed_in": "r²SCAN0", "starting_structure": "a measured one from the Crystallography Open Database"}, "values": {"electronic_permittivity": 3.41, "static_permittivity": 17.6, "refractive_index": 1.847, "birefringence": 0.013, "lowest_optical_vibration_at_Γ_in_cm⁻¹": 45, "highest_vibration_at_Γ_without_the_longitudinal_shift_in_cm⁻¹": 916, "highest_vibration_at_Γ_with_the_longitudinal_shift_in_cm⁻¹": 978}, "notes_on_the_results": {"notes": ["Electronic permittivity ε∞, with the ions held: 3.40 in the plane of a and b and 3.44 along c, with a mean of 3.41. Well below the gap and above the vibrations, the mean gives a refractive index of 1.847, and the birefringence is 0.013, with the higher index for a field along c.", "Born charges in e, as means over directions: Ba1 +2.72, Ba2 +2.98 (principal values +2.78, +2.78 and +3.39), V +3.64, O1 −1.87 (principal values −3.61, −1.01 and −1.01), O2 −2.04 (principal values −3.43, −1.35 and −1.33).", "Static permittivity, with the ions free and the cell held: 21.6 in the plane of a and b and 9.80 along c, with a mean of 17.6. Of the 14.2 that the ions add to the mean, 5.35 comes from the vibration at 45 cm⁻¹ (kinetic energy 68% Ba and 30% O), 5.14 from that at 106 cm⁻¹ (51% Ba, 36% O and 13% V) and 1.69 from that at 165 cm⁻¹ (36% Ba, 34% O and 30% V). The polar vibrations' mean frequency, weighted by what each adds and taken over inverse squares, is 66 cm⁻¹.", "Optical vibrations at Γ, without the longitudinal shift, run from 45 to 916 cm⁻¹, and number 36. The lowest one's kinetic energy is 68% Ba and 30% O, and the highest one's 96% O. With the field that a long polar wave brings, the highest frequency in any direction is 978 cm⁻¹, and that vibration's kinetic energy is 73% O and 27% V."]}, "run_times": {"this_calculation": ["Our DFT code, r²SCAN0 DFPT Γ-point phonons with their ground state (13 atoms, 25 k-points): 11 min on 16 vCPUs (Intel Xeon).", "Our DFT code, r²SCAN DFPT Γ-point phonons with their ground state, 2 runs (13 atoms): 7 s (25 k-points) and 11 s (4×4×4 k-mesh) on 16 vCPUs (AMD EPYC).", "Our DFT code, r²SCAN0 single point (13 atoms, 16 k-points): 7 s on 16 vCPUs (AMD EPYC).", "Our DFT code, r²SCAN0 DFPT permittivity and Born charges with their ground state (13 atoms, 16 k-points): 3.9 min on 16 vCPUs (Intel Xeon).", "Together these used 4.0 vCPU-hours."]}}